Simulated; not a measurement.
{"formula": "La3Ag2Ga9", "space_group": "Immm", "property": "optical response and colour of a metal", "method": {"name": "r²SCAN", "program": "dft", "known_error": "In our tests on 21 metals, its reflectance near 633 nm missed the measured one by 4 percentage points in the median, but by 19 to 28 in copper, TiN and AuAl₂, and in an earlier test by 38 in VN."}, "notes": ["The spectrum is that of independent particles, without local fields or spin–orbit coupling. The free electrons' damping isn't calculated, but taken as 0.1 eV. The transitions between bands are smeared by 0.1 eV, and their lifetimes, which would smooth peaks and dips, are left out.", "A reflectance is a flat surface's at normal incidence, and the colour is that of its mirror reflection in daylight. They and ε are means over polarisations. The film is free-standing and has that mean ε, and the sunlight is AM1.5G. The sphere is far smaller than the wavelength, and a value for a range is a mean over photon energy.", "r²SCAN misplaces the f levels of La, so the transitions from or to them are unreliable.", "The lowest plasmon is taken as the first energy at which ε₁ rises through zero with an ε₂ under 2, or under 5 if that zero is sharp. The strongest peak of energy loss can lie far higher. Over 8 eV ε₁ often grazes zero, so the plasmon can be many eV wide, and another zero could have counted. Its energy hasn't been tested against measurement."], "values": {"unscreened_plasma_energy_of_free_electrons_eV": 3.5, "least_unscreened_plasma_energy_over_polarisations_eV": 3.07, "polarisation_of_plasmon_and_onset": "along c", "lowest_plasmon_eV": 13.42, "interband_onset_eV": null, "reflectance_percent": {"450 nm": 60, "550 nm": 61, "633 nm": 60, "650 nm": 60}, "permittivity_at_633_nm": {"ε1": -0.37, "ε2": 28}, "interband_ε2": {"0.5 eV": 84, "0.75 eV": 52, "1 eV": 39, "1.25 eV": 31, "1.5 eV": 32, "2 eV": 28, "3 eV": 17, "5 eV": 6.6}, "plasmonic_quality_−ε1/ε2_at_633_nm": 0.01, "colour_CIELAB": {"L*": 82, "a*": -1, "b*": 1, "C*": 2}, "sunlight_absorbed_by_an_opaque_piece_percent": 38, "daylight_through_a_10_nm_film_percent": 16, "width_of_hyperbolic_range_eV": 0.0, "absorption_of_a_small_sphere_in_water_um2_per_um3": {"400 to 700 nm": 12, "700 to 1350 nm": 4.4}, "mean_interband_ε2_from_800_to_2500_nm": 44}, "structure": {"cell": {"a": 4.415, "b": 9.86, "c": 13.242}, "sites": [["La", "2a", 0, 0, 0], ["La", "4i", 0, 0, 0.3175], ["Ag", "4h", 0, 0.2231, 0.5], ["Ga", "2d", 0.5, 0, 0.5], ["Ga", "8l", 0, 0.2703, 0.1416], ["Ga", "8l", 0, 0.3703, 0.3315]], "relaxed_in": "r²SCAN", "starting_structure": "a calculated one from the Alexandria database"}, "ground_state": {"method": "r²SCAN", "program": "dft", "energy_above_hull_meV_per_atom": 53, "magnetic_order": "none"}, "notes_on_the_results": {"notes": ["The free electrons' plasma energy is 3.50 eV (3.6 along a, 3.1 along b and 3.8 along c). The plasmon is given for light polarised along c, where the crystal conducts best. That polarisation's ε₁ first rises through zero at 1.23 eV, but with an ε₂ of 27 that is too damped to count as a plasmon. The lowest zero that is sharp, or has little loss, is the plasmon at 13.42 eV.", "For light polarised along c, the ε₂ of the transitions between bands is already over 1 at 0.3 eV, the lowest energy that is looked at, so no onset is given. A clear window, in which it stays under 1 just above the plasmon, is looked for only where the plasmon lies under 5 eV.", "At 633 nm, by axis, ε is 2.9 + 31i along a, −8.2 + 25i along b and 4.2 + 28i along c. Depending on the polarisation, it reflects 59% along a, 64% along b and 57% along c, a contrast of 7 points.", "The absorption of a small sphere of it in water has no strong, clear peak between 0.5 and 5 eV, but rises to 81 μm² per μm³ by 5 eV. The sphere's plasmon needs ε₁ near −3.5 and a small ε₂.", "From 1.16 eV to 2.15 eV, ε₁ is negative for one polarisation and positive for another, and that is the widest of several such stretches. But to count as hyperbolic it has to be larger in size than ε₂ in both, and no such range is 0.05 eV wide. Within that stretch it comes nearest at 1.53 eV, where ε is 6.6 + 29i along a, −9.0 + 38i along b and 4.2 + 28i along c."]}, "run_times": {"this_property": ["r²SCAN single point with independent-particle optics (14 atoms, 288 k-points, 144-point k-mesh for the optics, 214 bands, k·p interpolation between the k-points): 60 s on 16 vCPUs (Intel Xeon)."]}}